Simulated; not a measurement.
{"formula": "Ag8GeTe6", "space_group": "P1", "property": "relaxed structure and formation energy", "method": {"name": "r²SCAN+rVV10", "program": "dft"}, "notes": ["The values with spin–orbit coupling rest on a further run, with no atom moved. All the others leave it out.", "The hull is built from a list of measured and predicted phases of these elements, in the same method. Most of those were relaxed by a learned potential and then loosely by DFT, which in a few left the potential's cell as it was.", "In our tests the cohesive energies of 22 transition metals missed by 0.4 eV per atom on average, and a compound carries its elements' errors in proportion.", "A label such as Ag1 counts that element's sites, in the structure's order.", "The formation energy is relative to fcc Ag, diamond Ge and trigonal Te.", "r²SCAN+rVV10 puts Cu's and Ag's filled d levels too high, so such a compound's gap is typically 0.6 to 1.1 eV too narrow, and can close."], "caution": "Some of these results are doubtful; see the notes after them.", "values": {"formation_energy_eV_per_atom": -0.062, "energy_above_hull_meV_per_atom": 14, "cohesive_energy_eV_per_atom": 3.02, "band_gap_eV": 0.36, "gap_is_direct": true, "least_direct_gap_eV": 0.36, "density_g_per_cm3": 7.37, "volume_Å3_per_atom": 25.55, "magnetic_order": "none", "formation_energy_with_spin_orbit_eV_per_atom": -0.055, "band_gap_with_spin_orbit_eV": 0.3, "least_direct_gap_with_spin_orbit_eV": 0.3, "dimensions_of_bonding": 3, "is_polar": true, "nearest_neighbours_Å": {"Ge–Te": 2.54, "Ag–Te": 2.75}, "neighbours": {"Ag1": "4 Te (2 at 2.77, 1 at 2.86 and 1 at 3.70 Å) and 5 Ag (3 at 2.92 to 3.11 and 2 at 3.49 to 3.71 Å)", "Ag2 and Ag6": "4 Te at 2.79 to 3.02 Å and 3 Ag at 2.92 to 3.13 Å [AgTe₄, with angles of 84 to 132°]", "Ag3": "3 Te (1 at 2.81, 1 at 2.86 and 1 at 2.98 Å) and 4 Ag at 2.88 to 3.10 Å [2 more Te at 3.72 to 3.73 Å]", "Ag4": "4 Te at 2.80 to 3.05 Å and 4 Ag at 2.96 to 3.30 Å", "Ag5": "4 Te (3 at 2.77 to 2.88 and 1 at 3.37 Å) and 4 Ag at 2.95 to 3.49 Å", "Ag7": "3 Te (2 at 2.75 and 1 at 3.28 Å) and 5 Ag at 2.88 to 3.13 Å [2 more Te at 3.77 to 3.84 Å]", "Ag8": "4 Te (3 at 2.77 to 3.12 and 1 at 3.55 Å) and 5 Ag at 2.92 to 3.30 Å [1 more Te at 4.05 Å]", "Ge": "4 Te (1 at 2.54 and 3 at 2.57 Å) [GeTe₄ tetrahedron, angles 103 to 115°]", "Te1": "8 Ag at 2.75 to 3.70 Å", "Te2": "1 Ge at 2.57 Å and 5 Ag (4 at 2.75 to 3.05 and 1 at 3.55 Å)", "Te3 and Te6": "1 Ge at 2.57 Å and 4 Ag at 2.77 to 3.12 Å", "Te4": "1 Ge at 2.54 Å and 3 Ag (1 at 2.79, 1 at 2.81 and 1 at 3.28 Å)", "Te5": "6 Ag at 2.77 to 2.90 Å"}, "shortest_distances_of_other_pairs_Å": {"Ag–Ge": 3.69}, "lowest_mixture_of_other_formulas": [{"formula": "Ag2Te", "space_group": "P2_1/c", "share_of_atoms": 0.8, "formation_energy_eV_per_atom": -0.081, "structure_is_from": "the Materials Project"}, {"formula": "GeTe", "space_group": "R-3m", "share_of_atoms": 0.133, "formation_energy_eV_per_atom": -0.069, "structure_is_from": "Alexandria"}, {"formula": "Te", "share_of_atoms": 0.067}], "energy_above_that_mixture_meV_per_atom": 13}, "measured": ["Measured on Ag8GeTe6 (F-43m): density 7.22 g/cm³ (298 K, directly measured, not X-ray).", "Measured on Ag8GeTe6 (F-43m): formation enthalpy -217.5 kJ/mol, or -0.1503 eV/atom (EMF with solid Ag+ electrolyte).", "Measured on Ag8GeTe6 (γ, F-43m): formation enthalpy -221 kJ/mol (298 K, EMF).", "Measured on Ag8GeTe6 (F-43m): optical gap 0.47 eV (295 K, absorption edge).", "Measured on Ag8GeTe6 (F-43m): optical gap 0.43 eV (293 K, absorption edge)."], "structure": {"cell": {"a": 8.013, "b": 8.069, "c": 8.037, "alpha": 61.25, "beta": 61.92, "gamma": 62.64}, "sites": [["Ag", "1a", 0, 0, 0], ["Ag", "1a", 0.0297, 0.349, 0.4542], ["Ag", "1a", 0.1391, 0.2109, 0.125], ["Ag", "1a", 0.4197, 0.8034, 0.2229], ["Ag", "1a", 0.5614, 0.9651, 0.4008], ["Ag", "1a", 0.7107, 0.9826, 0.8564], ["Ag", "1a", 0.7632, 0.181, 0.4288], ["Ag", "1a", 0.9692, 0.7615, 0.4186], ["Ge", "1a", 0.5534, 0.4928, 0.9339], ["Te", "1a", 0.1051, 0.9428, 0.5273], ["Te", "1a", 0.4255, 0.3868, 0.3184], ["Te", "1a", 0.4225, 0.8735, 0.8261], ["Te", "1a", 0.4374, 0.3601, 0.7906], ["Te", "1a", 0.826, 0.6988, 0.1994], ["Te", "1a", 0.9325, 0.4058, 0.8217]], "relaxed_in": "r²SCAN+rVV10", "before_relaxation": {"source": "a calculated one from the Alexandria database", "space_group": "P1", "cell": {"a": 8.113, "b": 8.184, "c": 8.22, "alpha": 62.3, "beta": 62.55, "gamma": 63.19}, "sites": [["Ag", "1a", 0, 0, 0], ["Ag", "1a", 0.022, 0.3857, 0.4778], ["Ag", "1a", 0.0938, 0.2167, 0.1738], ["Ag", "1a", 0.388, 0.8141, 0.2713], ["Ag", "1a", 0.5334, 0.9849, 0.4687], ["Ag", "1a", 0.6996, 0.9609, 0.909], ["Ag", "1a", 0.7256, 0.2245, 0.51], ["Ag", "1a", 0.955, 0.8396, 0.4151], ["Ge", "1a", 0.5516, 0.4777, 0.9866], ["Te", "1a", 0.0867, 0.9768, 0.5665], ["Te", "1a", 0.4157, 0.4, 0.3631], ["Te", "1a", 0.4156, 0.8563, 0.8795], ["Te", "1a", 0.4227, 0.3352, 0.863], ["Te", "1a", 0.7934, 0.7275, 0.2609], ["Te", "1a", 0.928, 0.4013, 0.8616]]}}, "notes_on_the_results": {"notes": ["DFT reaches this structure both by itself and after a learned potential has taken the relaxation's first steps. No distortion of lower symmetry was looked for, except any that an order of spins or orbitals brings, so the crystal may be unstable against one.", "With a gap as narrow as this crystal's, r²SCAN+rVV10 can put the wrong valley lowest, as it does in Ge.", "The crystal's relaxation moved far from the starting structure.", "Through its 3 to 4 Te, each Ag shares a face with 0 to 1 Ag, edges with 0 to 3 Ag and 0 to 1 Ge, and corners with 11 to 14 Ag (Ag–Te–Ag 62 to 162°) and 0 to 2 Ge. Through its 4 Te, Ge shares an edge with 1 Ag, and corners with 14 Ag.", "The crystal lies 14 meV per atom above another structure of this formula, one built by analogy with a form of Ag₈GeS₆, in space group Pna2_1. That structure has a formation energy of −0.076 eV per atom and 25.4 Å³ per atom, and is listed with 60 atoms in its primitive cell. On its own mesh of k-points, that structure's gap is zero in r²SCAN+rVV10.", "No moments survive from a start with parallel spins.", "The band gap is direct, at Γ.", "Spin–orbit coupling changes the gap by at most a third, and on average narrows the direct gaps by under a third of the least one, so the bands are taken not to be inverted by it. Its band edges weren't searched for again with spin–orbit coupling, so its gap with that may be too wide."], "on_the_method": {"known_error": "On compounds with a large volume per atom in our tests, it missed measured formation enthalpies by 0.06 eV per atom and volumes by 1.7% on average. Its competing phases and elements may have used any of our builds. Put on one zero, their energies agreed within 0.13 meV per atom in nine of ten, but about one magnetic run in fifty ended in another state."}}, "run_times": {"relaxation_and_ground_state": ["The learned potential PET-MAD, first guess at the structure, which DFT may not use (15 atoms): 13 s on 4 vCPUs (AMD EPYC).", "r²SCAN+rVV10 single point, 6 runs (15 atoms): from 17 s (3×3×3 k-mesh, spin-polarised, light settings) to 68 s (192 k-points) on 16 vCPUs (Intel Xeon), summing to 3.7 min.", "r²SCAN+rVV10 single point, 2 runs (15 atoms, 3×3×3 k-mesh): 29 s (light settings) and 34 s on 4 vCPUs (Intel Xeon).", "r²SCAN+rVV10 relaxation, 2 runs (15 atoms, 9 steps): 41 s (3×3×3 k-mesh) and 66 s (48 k-points) on 16 vCPUs (Intel Xeon).", "r²SCAN+rVV10 single point with band energies, 2 runs (15 atoms, 4×4×4 k-mesh): 30 s (bands at 7 k-points) and 67 s (bands at 228 k-points) on 16 vCPUs (Intel Xeon).", "r²SCAN+rVV10+SOC single point with band energies (15 atoms, 3×3×3 k-mesh, bands at 14 k-points): 63 s on 16 vCPUs (Intel Xeon).", "Together these used 2.3 vCPU-hours."]}}